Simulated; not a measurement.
{"series": "Core levels after a step on hydroxylated wurtzite ZnO(0001), with 5.6 bridging OH per nm²: first SnL₄ binds at O–H and loses L as HL; and in this step H₂O replaces the grafted group's L with OH, releasing HL", "what_changes": "the ligand L", "about": "These values are gathered from the members' own records, and the series may have further members that aren't given here. A pair of members is compared in the methods that have both. The methods disagree on it if two put it in opposite orders, each by more than any stated margin, and it's otherwise too close to tell if one is within that margin. Signs are counted likewise. A percentage is null where the mean size is within the margin. Agreement between methods doesn't show that they're right.", "quantities": [{"quantity": "Sn 3d5/2 binding energy from the clean face's vacuum level, in eV", "methods_and_checks": ["Plane-wave PAW DFT in VASP 6.6.1, as the difference of total energies with and without a core hole, corrected on a surface for the hole's periodic images. Each functional takes the same structure, which r²SCAN+rVV10 in our DFT code relaxed, mostly from a learned potential's proposal. Each element's binding energies are tied to one measured line, so the functionals' agreement on their size shows little, and it's their changes between members that test them. The runs have a frozen core, and on our test molecules r²SCAN's 2p shifts of Al, Si, P and S were on average 6 to 7% larger than all-electron PySCF's, by up to 0.6 eV, and some metals' were off by as large a share or more. A small shift whose initial- and final-state parts nearly cancel can be off by a larger one. A member with unlike atoms of an element gives the sort that its note names. Unless the quantity names an element, that atom can be of another element from one member to the next, as the one that binds comes first. Outside metals each face has its own zero, its vacuum level, so a change of binding energy between faces includes that of their potentials, and spectra wouldn't show it as it stands. Members can differ in their site and coverage, and their own records have the known errors."], "members": [{"member": "Cl", "note": "3d5/2 of Sn in ClHOSn, bonded to O and Cl, and to 2 O of the surface; its own record has a doubt; its sort is unchecked against measurements. Its energy was slow to settle, probably as electrons drifted into a level that the hole pulls down, so every functional's value may include some or all of that transfer.", "r²SCAN": 490.01, "HSE06": 490.15, "PBEsol": 489.8}, {"member": "Me", "note": "3d5/2 of Sn in C2H7OSn, bonded to O and 2 C, and to O of the surface; its own record has a doubt; its sort is unchecked against measurements", "r²SCAN": 489.95, "HSE06": 490.04, "PBEsol": 489.8}, {"member": "NMe₂", "note": "3d5/2 of Sn in C4H13N2OSn, bonded to 2 N and O, and to 2 O of the surface; its own record has a doubt; its sort is unchecked against measurements", "r²SCAN": 489.29, "HSE06": 489.38, "PBEsol": 489.15}, {"member": "OMe", "note": "3d5/2 of Sn in C2H7O3Sn, bonded to 3 O, and to 2 O of the surface; its own record has a doubt; its sort is unchecked against measurements", "r²SCAN": 489.73, "HSE06": 489.9, "PBEsol": 489.51}], "agreement": {"margin": 0.1, "all methods": {"on_each_member's_sign": {"agree": 4, "disagree": 0}, "on_each_pair's_order": {"agree": 5, "disagree": 0, "too_close_to_tell": 1}}, "HSE06 against r²SCAN": {"on_each_member's_sign": {"agree": 4, "disagree": 0}, "on_each_pair's_order": {"agree": 5, "disagree": 0, "too_close_to_tell": 1}, "mean_difference": 0.122, "mean_absolute_difference_as_percent_of_the_mean_size": 0.0, "mean_absolute_difference_in_changes_between_members_as_percent_of_their_mean_size": 12.2}, "PBEsol against r²SCAN": {"on_each_member's_sign": {"agree": 4, "disagree": 0}, "on_each_pair's_order": {"agree": 5, "disagree": 0, "too_close_to_tell": 1}, "mean_difference": -0.18, "mean_absolute_difference_as_percent_of_the_mean_size": 0.0, "mean_absolute_difference_in_changes_between_members_as_percent_of_their_mean_size": 12.6}}}, {"quantity": "O 1s binding energy from the clean face's vacuum level, in eV", "methods_and_checks": ["Plane-wave PAW DFT in VASP 6.6.1, as the difference of total energies with and without a core hole, corrected on a surface for the hole's periodic images. Each functional takes the same structure, which r²SCAN+rVV10 in our DFT code relaxed, mostly from a learned potential's proposal. Each element's binding energies are tied to one measured line, so the functionals' agreement on their size shows little, and it's their changes between members that test them. The runs have a frozen core, and on our test molecules r²SCAN's 2p shifts of Al, Si, P and S were on average 6 to 7% larger than all-electron PySCF's, by up to 0.6 eV, and some metals' were off by as large a share or more. A small shift whose initial- and final-state parts nearly cancel can be off by a larger one. A member with unlike atoms of an element gives the sort that its note names. Unless the quantity names an element, that atom can be of another element from one member to the next, as the one that binds comes first. Outside metals each face has its own zero, its vacuum level, so a change of binding energy between faces includes that of their potentials, and spectra wouldn't show it as it stands. Members can differ in their site and coverage, and their own records have the known errors."], "members": [{"member": "Cl", "note": "1s of O in ClHOSn, bonded to H and Sn, and to Zn of the surface; its own record has a doubt; its sort is unchecked against measurements", "r²SCAN": 534.44, "HSE06": 534.39, "PBEsol": 534.46}, {"member": "Me", "note": "1s of O in C2H7OSn, bonded to H and Sn, and to Zn of the surface; its own record has a doubt; its sort is unchecked against measurements", "r²SCAN": 534.46, "HSE06": 534.44, "PBEsol": 534.51}, {"member": "NMe₂", "note": "1s of O in C4H13N2OSn, bonded to H and Sn, and to Zn of the surface; its own record has a doubt; its sort is unchecked against measurements", "r²SCAN": 534.22, "HSE06": 534.12, "PBEsol": 534.3}, {"member": "OMe", "note": "1s of O in C2H7O3Sn, bonded to C and Sn, and to Zn of the surface; its own record has a doubt; its sort is unchecked against measurements", "r²SCAN": 534.91, "HSE06": 534.88, "PBEsol": 534.96}], "agreement": {"margin": 0.1, "all methods": {"on_each_member's_sign": {"agree": 4, "disagree": 0}, "on_each_pair's_order": {"agree": 5, "disagree": 0, "too_close_to_tell": 1}}, "HSE06 against r²SCAN": {"on_each_member's_sign": {"agree": 4, "disagree": 0}, "on_each_pair's_order": {"agree": 5, "disagree": 0, "too_close_to_tell": 1}, "mean_difference": -0.05, "mean_absolute_difference_as_percent_of_the_mean_size": 0.0, "mean_absolute_difference_in_changes_between_members_as_percent_of_their_mean_size": 12.4}, "PBEsol against r²SCAN": {"on_each_member's_sign": {"agree": 4, "disagree": 0}, "on_each_pair's_order": {"agree": 5, "disagree": 0, "too_close_to_tell": 1}, "mean_difference": 0.05, "mean_absolute_difference_as_percent_of_the_mean_size": 0.0, "mean_absolute_difference_in_changes_between_members_as_percent_of_their_mean_size": 8.6}}}, {"quantity": "shift from the substrate's own line, of a surface atom that the species has changed, in eV", "methods_and_checks": ["Plane-wave PAW DFT in VASP 6.6.1, as the difference of total energies with and without a core hole, corrected on a surface for the hole's periodic images. Each functional takes the same structure, which r²SCAN+rVV10 in our DFT code relaxed, mostly from a learned potential's proposal. Each element's binding energies are tied to one measured line, so the functionals' agreement on their size shows little, and it's their changes between members that test them. The runs have a frozen core, and on our test molecules r²SCAN's 2p shifts of Al, Si, P and S were on average 6 to 7% larger than all-electron PySCF's, by up to 0.6 eV, and some metals' were off by as large a share or more. A small shift whose initial- and final-state parts nearly cancel can be off by a larger one. A member with unlike atoms of an element gives the sort that its note names. Unless the quantity names an element, that atom can be of another element from one member to the next, as the one that binds comes first. Outside metals each face has its own zero, its vacuum level, so a change of binding energy between faces includes that of their potentials, and spectra wouldn't show it as it stands. Members can differ in their site and coverage, and their own records have the known errors."], "members": [{"member": "Cl", "note": "1s of surface O bonded to Zn, and to Sn of the species; its own record has a doubt; its sort is unchecked against measurements. Its polar slab has a field that, by a PBEsol test of one ending, lowers the top's lines against the substrate's own by roughly 0.2 eV, which can be most of a shift.", "r²SCAN": -0.77, "HSE06": -0.66, "PBEsol": -0.84}, {"member": "Me", "note": "2p3/2 of surface Zn bonded to 3 O, and to O of the species; its own record has a doubt; its sort is unchecked against measurements. Its polar slab has a field that, by a PBEsol test of one ending, lowers the top's lines against the substrate's own by roughly 0.2 eV, which can be most of a shift.", "r²SCAN": 0.09, "HSE06": 0.15, "PBEsol": 0.04}, {"member": "NMe₂", "note": "1s of surface O bonded to Zn, and to Sn of the species; its own record has a doubt; its sort is unchecked against measurements. Its polar slab has a field that, by a PBEsol test of one ending, lowers the top's lines against the substrate's own by roughly 0.2 eV, which can be most of a shift.", "r²SCAN": -1.08, "HSE06": -1.02, "PBEsol": -1.1}, {"member": "OMe", "note": "1s of surface O bonded to 2 Zn, and to Sn of the species; its own record has a doubt; its sort is unchecked against measurements. Its polar slab has a field that, by a PBEsol test of one ending, lowers the top's lines against the substrate's own by roughly 0.2 eV, which can be most of a shift.", "r²SCAN": -0.49, "HSE06": -0.39, "PBEsol": -0.57}], "agreement": {"margin": 0.1, "all methods": {"on_each_member's_sign": {"agree": 3, "disagree": 0, "too_close_to_tell": 1}, "on_each_pair's_order": {"agree": 6, "disagree": 0}}, "HSE06 against r²SCAN": {"on_each_member's_sign": {"agree": 3, "disagree": 0, "too_close_to_tell": 1}, "on_each_pair's_order": {"agree": 6, "disagree": 0}, "mean_difference": 0.0825, "mean_absolute_difference_as_percent_of_the_mean_size": 13.6, "mean_absolute_difference_in_changes_between_members_as_percent_of_their_mean_size": 5.0}, "PBEsol against r²SCAN": {"on_each_member's_sign": {"agree": 3, "disagree": 0, "too_close_to_tell": 1}, "on_each_pair's_order": {"agree": 6, "disagree": 0}, "mean_difference": -0.055, "mean_absolute_difference_as_percent_of_the_mean_size": 9.1, "mean_absolute_difference_in_changes_between_members_as_percent_of_their_mean_size": 5.3}}}, {"quantity": "C 1s binding energy from the clean face's vacuum level, in eV", "methods_and_checks": ["Plane-wave PAW DFT in VASP 6.6.1, as the difference of total energies with and without a core hole, corrected on a surface for the hole's periodic images. Each functional takes the same structure, which r²SCAN+rVV10 in our DFT code relaxed, mostly from a learned potential's proposal. Each element's binding energies are tied to one measured line, so the functionals' agreement on their size shows little, and it's their changes between members that test them. The runs have a frozen core, and on our test molecules r²SCAN's 2p shifts of Al, Si, P and S were on average 6 to 7% larger than all-electron PySCF's, by up to 0.6 eV, and some metals' were off by as large a share or more. A small shift whose initial- and final-state parts nearly cancel can be off by a larger one. A member with unlike atoms of an element gives the sort that its note names. Unless the quantity names an element, that atom can be of another element from one member to the next, as the one that binds comes first. Outside metals each face has its own zero, its vacuum level, so a change of binding energy between faces includes that of their potentials, and spectra wouldn't show it as it stands. Members can differ in their site and coverage, and their own records have the known errors."], "members": [{"member": "Me", "note": "1s of C in C2H7OSn, bonded to 3 H and Sn; its own record has a doubt; its sort is unchecked against measurements", "r²SCAN": 287.95, "HSE06": 288.06, "PBEsol": 287.99}, {"member": "NMe₂", "note": "1s of C in C4H13N2OSn, bonded to 3 H and N; its own record has a doubt; its sort is unchecked against measurements", "r²SCAN": 288.73, "HSE06": 288.72, "PBEsol": 288.76}, {"member": "OMe", "note": "1s of C in C2H7O3Sn, bonded to 3 H and O; its own record has a doubt; its sort is unchecked against measurements", "r²SCAN": 289.47, "HSE06": 289.53, "PBEsol": 289.35}], "agreement": {"margin": 0.1, "all methods": {"on_each_member's_sign": {"agree": 3, "disagree": 0}, "on_each_pair's_order": {"agree": 3, "disagree": 0}}, "HSE06 against r²SCAN": {"on_each_member's_sign": {"agree": 3, "disagree": 0}, "on_each_pair's_order": {"agree": 3, "disagree": 0}, "mean_difference": 0.0533, "mean_absolute_difference_as_percent_of_the_mean_size": 0.0, "mean_absolute_difference_in_changes_between_members_as_percent_of_their_mean_size": 7.9}, "PBEsol against r²SCAN": {"on_each_member's_sign": {"agree": 3, "disagree": 0}, "on_each_pair's_order": {"agree": 3, "disagree": 0}, "mean_difference": -0.0167, "mean_absolute_difference_as_percent_of_the_mean_size": 0.0, "mean_absolute_difference_in_changes_between_members_as_percent_of_their_mean_size": 10.5}}}]}